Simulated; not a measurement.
{"formula": "YCuSe2", "space_group": "C2/m", "property": "large polarons", "method": {"name": "r²SCAN, by Fröhlich's model and Feynman's solution of it, from the band masses, the Born charges and the vibrations at Γ", "program": "dft", "known_error": "In our tests on six simple semiconductors and halides, the electrons' coupling lay within 20% of the value that follows from measurements in five (listed by Devreese, arXiv:cond-mat/0004497) and was half of it in CuCl (whose measured phonon we took from memory), and holes, edges of d or f bands and compounds of Pb, Bi or Po weren't tested."}, "notes": ["Spin–orbit coupling is left out. Where an edge is made of the levels of Se, other than s levels, it can change that carrier's mass severalfold, and the other values change with the mass.", "Masses are in electron masses, at the polar phonons' energy from each band edge, and α is the Fröhlich coupling. The model leaves out short-range forces, which can trap a carrier whatever its α.", "Here k is in the reciprocal vectors of the cell that is given.", "The remaining notes are on the crystal's structure and ground state.", "r²SCAN puts Cu's and Ag's filled d levels too high, so such a compound's gap is typically 0.6 to 1.1 eV too narrow, and can close."], "caution": "Some of these results are doubtful; see the notes after them.", "structure": {"cell": {"a": 14.556, "b": 4.07, "c": 7.088, "beta": 117.98}, "sites": [["Y", "4i", 0.2496, 0, 0.255], ["Cu", "4i", 0.0642, 0, 0.4056], ["Se", "4i", 0.1267, 0, 0.7954], ["Se", "4i", 0.3805, 0, 0.7058]], "relaxed_in": "r²SCAN", "starting_structure": "a guess, made by putting other elements into another crystal's structure, and relaxing or resizing it with learned potentials"}, "values": {"electron_frohlich_coupling": 1.21, "electron_polaron_binding_meV": 33, "electron_polaron_mass_m_e": 1.3, "hole_frohlich_coupling": 0.959, "hole_polaron_binding_meV": 26, "hole_polaron_mass_m_e": 0.86, "mean_longitudinal_polar_phonon_meV": 27}, "ground_state": {"method": "r²SCAN", "program": "dft", "energy_above_hull_meV_per_atom": 3, "magnetic_order": "none"}, "notes_on_the_results": {"notes": ["ε∞ is 8.20 and ε₀ is 14.3, and 1/ε∞ − 1/ε₀, as a mean over directions, is 0.0514. The longitudinal polar modes that screen most lie between 21 and 29 meV.", "Electrons, at a point near k = (0.93, 0.48, −0.49): the conductivity mass is 0.93, and α uses ⟨√m⟩² = 1.2. Summed over the polar modes, α is 1.21, and with a mean phonon of 27 meV the length √(ħ/2mω) is 10.9 Å. The polaron is bound by 32.8 meV, and its mass is 1.3. With the band's anisotropy, the coupling adds to the polaron's mass, to first order, as α = 1.67 would in a round band. By direction and band, the masses run from about 0.46 to 21 or more, so one mass stands for them only roughly. Another valley at a point near k = (0.12, 0, −0.02), 0.07 eV further from the gap, is left out.", "Holes, at Γ: the conductivity mass is 0.71, and α uses ⟨√m⟩² = 0.66. Summed over the polar modes, α is 0.96, and with a mean phonon of 27 meV the length √(ħ/2mω) is 14.7 Å. The polaron is bound by 25.9 meV, and its mass is 0.86. By direction and band, the masses run from about 0.27 to 1.2 or more, so one mass stands for them only roughly.", "Each band within 0.12 eV of an edge is calculated out to 0.4 Å⁻¹ from it, and interpolated smoothly between the calculated directions. The conductivity mass is from the carriers' mean squared speed in those bands, by Boltzmann's weights. Their kT is set to two fifths of the phonons' energy, so that a parabolic band's current would be carried at that energy.", "For the coupling and the range of masses, a band is taken as a parabola in each direction, which understates α and the polaron's mass where it flattens further out. Where it doesn't reach the phonons' energy, the parabola is fitted where it comes nearest to that, and is rough. In the coupling, a split-off band counts by its Boltzmann factor at 300 K, or is left out if it's over 0.04 eV away and flat in some direction. A polaron's mass is the conductivity mass times the factor that Feynman's whole solution gives for the ellipsoid that best fits its band.", "With so narrow a calculated gap, ε∞ and a light band's mass can be far off, and the polarons' values with them."]}, "run_times": {"this_property": ["r²SCAN DFPT Γ-point phonons, permittivity and Born charges with their ground state (8 atoms, 135 k-points, further k-points of its own for the field's response): 59 s on 16 vCPUs (AMD EPYC).", "r²SCAN single point with band energies (8 atoms, 48 k-points, bands at 393 k-points): 9 s on 16 vCPUs (AMD EPYC).", "r²SCAN single point with band energies, 4 runs (8 atoms, 48 k-points): from 8 s (bands at 5 k-points) to 31 s (bands at 98 k-points) on 4 vCPUs (Intel Xeon), summing to 57 s.", "r²SCAN single point with band energies, 2 runs (8 atoms, 48 k-points): 6 s (bands at 11 k-points) and 36 s (bands at 393 k-points) on 4 vCPUs (Intel Xeon).", "Together these used 25 vCPU-minutes."]}}